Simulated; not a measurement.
{"formula": "Ir2Ga13", "space_group": "P-1", "property": "Mössbauer parameters", "of": {"nucleus": "193Ir"}, "method": {"name": "r²SCAN", "program": "dft", "known_error": "These runs use's own PAW data, which differ from the ground state's."}, "notes": ["Spin–orbit coupling is left out, which can move the gradients at and beside Ir. In our tests it moved some heavy elements' by next to nothing, and Bi's in Bi₂Se₃ by over half."], "caution": "The crystal's structure or ground state is in some doubt; see the notes after the results.", "structure": {"cell": {"a": 5.301, "b": 6.611, "c": 7.811, "alpha": 75.69, "beta": 82.16, "gamma": 89.42}, "sites": [["Ir", "2i", 0.2029, 0.0867, 0.6869], ["Ga", "1a", 0, 0, 0], ["Ga", "2i", 0.0385, 0.2059, 0.3877], ["Ga", "2i", 0.2597, 0.7714, 0.271], ["Ga", "2i", 0.2311, 0.4654, 0.0944], ["Ga", "2i", 0.249, 0.437, 0.7517], ["Ga", "2i", 0.4597, 0.7816, 0.5775], ["Ga", "2i", 0.4578, 0.849, 0.9108]], "relaxed_in": "r²SCAN", "starting_structure": "a calculated one from the Alexandria database"}, "values": {"sites": {"Ir": {"isomer_shift_mm_per_s": 0.0, "quadrupole_splitting_mm_per_s": 2.27, "Vzz_1e21_V_per_m2": 14.0, "asymmetry": 0.54, "Vzz_axis": "at 84° to its shortest bond (to Ga)"}}}, "ground_state": {"method": "r²SCAN", "program": "dft", "energy_above_hull_meV_per_atom": 92, "magnetic_order": "none"}, "notes_on_the_results": {"notes": ["The parameters are for atoms at rest. Velocities are for the γ ray of 73 keV. The splitting has the sign of eQVzz, for the ground level's tabulated quadrupole moment Q of +751 mb (Stone, IAEA, INDC(NDS)-0833, 2021).", "By Löwdin's projections in the DFT code, Ir's d orbitals hold 8.10 electrons, and dxy + dx²−y² − (dxz + dyz)/2 − dz² is 0.00, with z along the axis of Vzz. These counts move charge from anions to cations, so they compare only between sites with like neighbours, and to about 0.03 electron. A positive imbalance makes Vzz more positive, but uneven p orbitals, which aren't counted, often outweigh it.", "The isomer shift is against Ir metal, from the density at the nucleus by a straight line that is fitted to the measured shifts of 7 sites. So few sites make the known error itself unsure, and five of them are complex ions, which we calculated in salts of our own choice.", "The remaining notes are on the crystal's structure and ground state.", "Started from a learned potential's guess instead, DFT relaxes the crystal into another form, with space group P-1 and 17.79 Å³ per atom, which is 15 meV per atom lower, and which the energy above the hull doesn't count."]}, "run_times": {"this_property": ["r²SCAN single point with electric field gradients (15 atoms, 700 k-points): 82 s on 16 vCPUs (Intel Xeon).", "r²SCAN single point with electric field gradients on a coarser k-mesh as a check (15 atoms, 360 k-points): 36 s on 16 vCPUs (Intel Xeon).", "r²SCAN single point (15 atoms, 360 k-points): 80 s on 16 vCPUs (Intel Xeon).", "Together these used 53 vCPU-minutes."]}}